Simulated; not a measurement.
{"formula": "Tl2PaSnSe4", "space_group": "P2/m", "property": "magnetic ground state among collinear orders", "method": {"name": "r²SCAN+rVV10", "program": "dft", "known_error": "On compounds of Ce, Yb and the actinides in our tests, it told rightly whether a magnet has a net moment or is an antiferromagnet in 29 of 41, and gave moments to 30 of 43 that have no magnetic order. Its competing phases and elements may have used any of our builds. Put on one zero, their energies agreed within 0.13 meV per atom in nine of ten, but about one magnetic run in fifty ended in another state."}, "notes": ["The moments are spins alone, and a site's is that within a sphere whose radius is about 0.4 of its atom's shortest bond.", "A partly filled 5f shell has several states in r²SCAN, and a calculation can end in one that is up to 0.1 eV per atom above the lowest, with another gap and another ranking of the magnetic orders.", "The moments on protactinium are the spins alone, without the orbital moment, which opposes the spin and is usually as large or larger. The real moments on protactinium, and their order, may be quite different, or they may vanish."], "caution": "Some of these results are doubtful; see the notes after them.", "structure": {"cell": {"a": 7.454, "b": 4.264, "c": 7.897, "beta": 107.59}, "sites": [["Tl", "1a", 0, 0, 0], ["Tl", "1e", 0.5, 0.5, 0], ["Pa", "1f", 0, 0.5, 0.5], ["Sn", "1g", 0.5, 0, 0.5], ["Se", "2m", 0.2266, 0, 0.7088], ["Se", "2n", 0.2479, 0.5, 0.2895]], "relaxed_in": "r²SCAN+rVV10", "starting_structure": "a calculated one from the Alexandria database"}, "values": {"magnetic_order": "antiferromagnetic", "kind_of_order_is_decided_in_this_method": true, "net_moment_μB_per_formula_unit": 0.0, "site_moments_μB": {"Pa": [0.98, -0.98]}, "list_of_orders": [{"order": "the ground state's order (spins opposed in all of the Pa–Pa pairs at 4.26 Å, none at 7.45 Å and all at 7.90 Å)", "energy_meV_per_magnetic_atom": -2.6}, {"order": "spins opposed in all of the Pa–Pa pairs at 4.26 Å, all at 7.45 Å and none at 7.90 Å", "energy_meV_per_magnetic_atom": -2.4}, {"order": "spins opposed in all of the Pa–Pa pairs at 4.26 Å, none at 7.45 Å and none at 7.90 Å", "energy_meV_per_magnetic_atom": -2.0}, {"order": "spins opposed in all of the Pa–Pa pairs at 4.26 Å, all at 7.45 Å and all at 7.90 Å", "energy_meV_per_magnetic_atom": -1.7}, {"order": "parallel spins", "energy_meV_per_magnetic_atom": 0}]}, "ground_state": {"method": "r²SCAN+rVV10", "program": "dft", "energy_above_hull_meV_per_atom": null}, "notes_on_the_results": {"notes": ["By their coarse meshes of k-points, the list's energies can be several meV off.", "Spins are opposed in all of the Pa–Pa pairs at 4.26 Å. The spins form alternating (011) layers, 3.7 Å apart.", "This is the lowest state found from nine collinear starts. The list's distances and energies, per Pa, are from rougher runs with fewer k-points, on the structure relaxed from parallel spins. With the full k-points, and relaxed only where that promised a gain, this state lies 2.4 meV per Pa below parallel spins. Relaxing this order promised next to no gain, so its structure is the one to which the parallel start relaxed. The list leaves out further states, from −0.6 up.", "r²SCAN puts the filled 5f levels of protactinium too high and the empty ones too low, so the real gap may be much wider than r²SCAN's. The ground state leaves out spin–orbit coupling, which may narrow or close its gap.", "The f electrons can settle in several states here, and a plain start needn't reach the lowest. So after a first relaxation and search of the magnetic orders, the DFT code searched for it, on coarse settings and with no symmetry imposed. The r²SCAN+rVV10 structure and order were then found again, starting from that search's orbitals. A lower state may still exist, as in a larger cell. The starts and orders that this record tells of are the second search's. Each search of the orbitals was also tried with a negligible U, of 10⁻⁶ eV, which can change where it ends. The crystal isn't compared with competing phases, since their orbitals weren't searched in that way. The ground state wasn't run with spin–orbit coupling, since such a run can't be started from chosen orbitals here."]}}